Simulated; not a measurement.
{"formula": "C10H14B2Cl4N2O4Pt", "space_group": "P-1", "property": "band gap under pressure", "method": {"name": "r²SCAN+rVV10, from cells of slightly less and more volume with the shape and atoms relaxed, at 0 K", "program": "dft", "known_error": "In our tests of r²SCAN on nine mostly stiff crystals without moments, the gap's dE/d ln V was on average 1.0 eV from the measured one and its dE/dP 7 meV per GPa, though a soft crystal's error per GPa can be many times that."}, "notes": ["Its molecules, chains or layers are only weakly bound to one another, so the modulus, and any slope per GPa, is rough.", "The slopes leave out spin–orbit coupling, which can change them.", "The remaining notes are on the crystal's structure and ground state.", "In a crystal of molecules, the gap in r²SCAN+rVV10 was typically 35 to 45% narrower than by G₀W₀ in our tests.", "With spin–orbit coupling a gap in r²SCAN+rVV10 is usually too narrow, so it needn't be nearer the real one than the gap without."], "caution": "Some of these results are doubtful; see the notes after them.", "structure": {"cell": {"a": 7.152, "b": 7.74, "c": 8.105, "alpha": 69.99, "beta": 77.37, "gamma": 83.76}, "sites": [["N", "2i", 0.3674, 0.1594, 0.5936], ["H", "2i", 0.0544, 0.6103, 0.1695], ["H", "2i", 0.1641, 0.2973, 0.0417], ["H", "2i", 0.1835, 0.2451, 0.414], ["H", "2i", 0.1924, 0.7133, 0.4464], ["H", "2i", 0.2653, 0.0738, 0.6849], ["H", "2i", 0.4267, 0.4516, 0.1771], ["H", "2i", 0.4473, 0.9194, 0.2282], ["Pt", "1a", 0, 0, 0], ["B", "2i", 0.2046, 0.4832, 0.7966], ["C", "2i", 0.3249, 0.2599, 0.4336], ["C", "2i", 0.3269, 0.7193, 0.4842], ["C", "2i", 0.3613, 0.6147, 0.6539], ["C", "2i", 0.4604, 0.3731, 0.3067], ["C", "2i", 0.4645, 0.8338, 0.3614], ["O", "2i", 0.0393, 0.4745, 0.7434], ["O", "2i", 0.2531, 0.388, 0.9569], ["Cl", "2i", 0.0262, 0.0531, 0.2575], ["Cl", "2i", 0.2799, 0.8209, 0.0069]], "relaxed_in": "r²SCAN+rVV10", "starting_structure": "a measured one from the Crystallography Open Database"}, "values": {"gap_slope_with_pressure_meV_per_GPa": 29.3, "gap_slope_with_log_volume_eV": -0.42, "least_direct_gap_slope_with_log_volume_eV": -0.42, "hydrostatic_bulk_modulus_GPa": 14.3}, "ground_state": {"method": "r²SCAN+rVV10", "program": "dft", "energy_above_hull_meV_per_atom": 195, "band_gap_eV": 2.29, "band_gap_with_spin_orbit_eV": 2.01, "magnetic_order": "none"}, "notes_on_the_results": {"notes": ["With 2% less and more volume (steps of 0.02 in ln V), and the shape and atoms relaxed, the pressure changes by +0.31 and −0.26 GPa, which is a bulk modulus of 14.3 GPa. Each 1% of volume changes a by 0.44%, b by 0.54% and c by 0.11%, and the angles too.", "The r²SCAN+rVV10 gap changes by +7 meV when squeezed and by −9 meV when stretched, so dE/d ln V is −0.42 eV and dE/dP is 29.3 meV per GPa.", "The gap stays direct, so the least direct gap has nearly the same slope.", "A slope of under 1 eV in the volume is within the method's error, so even its sign is unsure.", "The remaining notes are on the crystal's structure and ground state.", "Its volume ends 7% smaller than in the measured structure from which it began. The calculation leaves out thermal and zero-point expansion."]}, "run_times": {"this_property": ["r²SCAN+rVV10 relaxation in a fixed cell, 11 runs (37 atoms, 112 k-points): from 23 s (1 step) to 85 s (4 steps) on 16 vCPUs, summing to 9.3 min.", "r²SCAN+rVV10 single point with band energies, 3 runs (37 atoms, 36 k-points): from 14 s (bands at 54 k-points) to 26 s (bands at 53 k-points) on 16 vCPUs (Intel Xeon), summing to 58 s.", "Together these used 2.8 vCPU-hours."]}}